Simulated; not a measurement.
{"formula": "CoRh2TiO6", "space_group": "R3", "property": "electronic permittivity and Born charges", "method": {"name": "HSE06 perturbation theory, with the ions held, on the structure from r²SCAN+U (U = 2.3 eV on Co and 1.4 eV on Ti), in its magnetic order", "program": "dft", "known_error": "In our tests of HSE06 on 15 magnetic insulators, beside four in which it gave no value or didn't finish, the electronic permittivity was typically 6% from the measured one, and no crystal's mean error was much over 10%, except in two compounds of Eu, whose values were 20 and 51% too high."}, "notes": ["The indices and the reflectance, at normal incidence, hold well below the gap and above the vibrations, and the polarisability is by Clausius and Mossotti's relation. A single permittivity is a mean over directions, and the single index and the reflectance follow from the mean electronic permittivity. The principal indices are listed lowest first, and the birefringence is their spread.", "Tensors have x along a and y in the plane of a and b, and a Born tensor is that of the atom at its site's listed position, with a row for each direction of the field. An element's sites are numbered in the structure's order.", "The structure's stability wasn't tested in HSE06.", "The remaining notes are on the crystal's structure and ground state.", "In our tests on oxides, the gap in r²SCAN with a U missed measured ones by 0.5 eV on average, and was about as often too wide as too narrow.", "r²SCAN+U can choose the wrong magnetic order, or give one to a crystal that really has none."], "caution": "Some of these results are doubtful; see the notes after them.", "values": {"electronic_permittivity": 7.02, "refractive_index": 2.65, "principal_refractive_indices": [2.649, 2.651, 2.651], "birefringence": 0.002, "reflectance_below_the_gap": 0.204, "electronic_polarisability_Å3_per_formula_unit": 16.6, "electronic_permittivity_tensor": [[7.03, 0, 0], [0, 7.03, 0], [0, 0, 7.02]], "born_charges_e": [{"site": "Co", "mean": 2.49, "tensor": [[2.42, 0.29, 0], [-0.29, 2.42, 0], [0, 0, 2.62]]}, {"site": "Rh1", "mean": 2.19, "tensor": [[2.32, -0.21, 0], [0.21, 2.32, 0], [0, 0, 1.93]]}, {"site": "Rh2", "mean": 2.36, "tensor": [[1.99, 0.4, 0], [-0.4, 1.99, 0], [0, 0, 3.1]]}, {"site": "Ti", "mean": 5.61, "tensor": [[5.91, -0.06, 0], [0.06, 5.91, 0], [0, 0, 5.01]]}, {"site": "O1", "mean": -1.94, "tensor": [[-1.29, 0.26, -0.35], [0.35, -2.45, -0.59], [-0.4, -0.57, -2.08]]}, {"site": "O2", "mean": -2.27, "tensor": [[-1.96, -0.09, -1.25], [0.1, -2.73, -0.23], [-1.27, -0.42, -2.14]]}]}, "structure": {"cell": {"a": 5.098, "c": 13.91}, "sites": [["Co", "3a", 0, 0, 0], ["Rh", "3a", 0, 0, 0.2023], ["Rh", "3a", 0, 0, 0.7016], ["Ti", "3a", 0, 0, 0.5033], ["O", "9b", 0.0015, 0.7025, 0.605], ["O", "9b", 0.007, 0.3223, 0.1105]], "relaxed_in": "r²SCAN+U (U = 2.3 eV on Co and 1.4 eV on Ti)", "starting_structure": "a calculated one from the Alexandria database"}, "ground_state": {"method": "r²SCAN+U", "program": "dft", "energy_above_hull_meV_per_atom": 33, "magnetic_order": "ferromagnetic", "kind_of_order_is_decided_in_this_method": false}, "notes_on_the_results": {"notes": ["Where the gap without exact exchange is narrow or closed, as it is here, HSE06's electronic permittivity can be far off.", "The remaining notes are on the crystal's structure and ground state.", "The magnetic order is undecided, since the lowest states are too close to rank with confidence.", "The gap depends on the order: in r²SCAN+U and on the same k-points, another state, with opposed spins and no net moment, has a gap that is 0.09 eV wider."]}, "run_times": {"this_property": ["HSE06 single point (10 atoms, 50 k-points, spin-polarised): 32 s on 16 vCPUs (AMD EPYC).", "HSE06 DFPT permittivity and Born charges with their ground state (10 atoms, 50 k-points, further k-points of its own for the field's response, spin-polarised): 99 s on 16 vCPUs (AMD EPYC).", "Together these used 35 vCPU-minutes."]}}